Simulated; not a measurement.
{"formula": "Ba2CuS3", "space_group": "Immm", "property": "optical response and colour of a metal", "method": {"name": "r²SCAN+rVV10", "program": "dft", "known_error": "In our tests on 21 metals, its reflectance near 633 nm missed the measured one by 4 percentage points in the median, but by 19 to 28 in copper, TiN and AuAl₂, and in an earlier test by 38 in VN."}, "notes": ["The spectrum is that of independent particles, without local fields or spin–orbit coupling. The free electrons' damping isn't calculated, but taken as 0.1 eV. The transitions between bands are smeared by 0.1 eV, and their lifetimes, which would smooth peaks and dips, are left out.", "A reflectance is a flat surface's at normal incidence, and the colour is that of its mirror reflection in daylight. They and ε are means over polarisations. The film is free-standing and has that mean ε, and the sunlight is AM1.5G. The sphere is far smaller than the wavelength, and a value for a range is a mean over photon energy. The dip is the lowest clear local minimum from 390 to 750 nm, and its place is only rough.", "The lowest plasmon is taken as the first energy at which ε₁ rises through zero with an ε₂ under 2, or under 5 if that zero is sharp. The strongest peak of energy loss can lie far higher."], "caution": "Some of these results are doubtful; see the notes after them.", "structure": {"cell": {"a": 4.329, "b": 4.799, "c": 15.301}, "sites": [["Ba", "4i", 0, 0, 0.3547], ["Cu", "2a", 0, 0, 0], ["S", "2d", 0.5, 0, 0.5], ["S", "4i", 0, 0, 0.1494]], "relaxed_in": "r²SCAN+rVV10", "starting_structure": "a calculated one from the Open Quantum Materials Database"}, "values": {"unscreened_plasma_energy_of_free_electrons_eV": 2.32, "least_unscreened_plasma_energy_over_polarisations_eV": 0.26, "polarisation_of_plasmon_and_onset": "along b", "lowest_plasmon_eV": 1.6, "interband_onset_eV": 1.92, "width_of_clear_window_above_plasmon_eV": 0.32, "reflectance_percent": {"450 nm": 19, "550 nm": 19, "633 nm": 18, "650 nm": 17}, "permittivity_at_633_nm": {"ε1": 6.1, "ε2": 1.3}, "dip_in_reflectance": {"wavelength_nm": 720, "reflectance_percent": 15}, "interband_ε2": {"0.5 eV": 0.0, "0.75 eV": 0.06, "1 eV": 0.32, "1.25 eV": 0.28, "1.5 eV": 0.21, "2 eV": 1.4, "3 eV": 2.7, "5 eV": 4.4}, "colour_CIELAB": {"L*": 51, "a*": -1, "b*": -1, "C*": 1}, "sunlight_absorbed_by_an_opaque_piece_percent": 73, "daylight_through_a_10_nm_film_percent": 75, "width_of_hyperbolic_range_eV": 1.24, "absorption_of_a_small_sphere_in_water_um2_per_um3": {"400 to 700 nm": 5.8, "700 to 1350 nm": 11}, "mean_interband_ε2_from_800_to_2500_nm": 0.19}, "ground_state": {"method": "r²SCAN+rVV10", "program": "dft", "energy_above_hull_meV_per_atom": 49, "magnetic_order": "none"}, "notes_on_the_results": {"notes": ["The free electrons' plasma energy is 2.32 eV (0.3 along a, 4.0 along b and 0.4 along c). The plasmon is given for light polarised along b, where the crystal conducts best. With the transitions between bands, the lowest plasmon lies at 1.60 eV, where that polarisation's ε₁ rises through zero and ε₂, with the free electrons' part, is 0.59. By axis, the lowest plasmons are: none under 8 eV along a, 1.60 eV along b and 3.82 eV along c.", "Up to 8 eV, the mean ε₂ of the transitions between bands has local peaks of 2.6 at 2.3 eV, 5.5 at 3.5 eV and 6.7 at 6.8 eV. For light polarised along b, the ε₂ of the transitions between bands first reaches 1 at 1.92 eV. It stays under 1 from the plasmon up to 1.92 eV, which is a clear window of 0.32 eV.", "At 633 nm, by axis, ε is 5.5 + 0.25i along a, 2.6 + 1.3i along b and 10 + 2.2i along c. Depending on the polarisation, it reflects 16% along a, 8% along b and 28% along c, a contrast of 20 points.", "Between 0.5 and 5 eV, a small sphere of it in water absorbs with its most prominent peak at 1.32 eV, where its cross-section for each volume is 49 μm² per μm³ and ε is −3.4 + 0.93i for the polarisation that absorbs most. The sphere's plasmon needs ε₁ near −3.5 and a small ε₂.", "From 0.3 eV, the lowest energy that is looked at, to 1.54 eV the crystal is hyperbolic: ε₁ is negative for one polarisation and positive for another, and in both larger in size than ε₂. The loss matters least at 0.76 eV, where ε is 5.0 + 0.02i along a, −21 + 3.7i along b and 7.6 + 0.15i along c. Its upper end is set by the negative ε₁, and just beyond it ε is −0.53 + 0.61i along b.", "Its free electrons move almost only along one direction. Such a metal often opens a gap by a Peierls distortion, which needs a larger cell or less symmetry than the relaxation allows."]}, "run_times": {"this_property": ["r²SCAN+rVV10 single point with independent-particle optics (6 atoms, 392 k-points, 196-point k-mesh for the optics, 84 bands, k·p interpolation between the k-points): 45 s on 4 vCPUs (AMD EPYC)."]}}